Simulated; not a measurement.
{"subject": "A step of wet etching: the In–P bond of InCl₂(H₂O)–PH₂, attacked in water by H₂O₂, as an oxidant, with 3 further water molecules", "context": "The cluster is a free molecule that stands for one site of InP, with no lattice to hold it. A metal starts with at most four neighbours here, fewer than it has in many solids, and so may react far more easily than its film. Its levels include its uptake of water, which is taken to be fast, so they aren't like for like with a nonmetal's. It can take up only the case's own few waters, which it shares with any second metal, so it may still have too few. The etchant is met in peroxide baths. Clusters and etchants are crossed systematically, so this needn't be a workable etch, and one step's rate isn't a film's etch rate.", "cluster_smiles": "[OH2]->[In:1]([Cl])([Cl])[PH2:2]", "etchant_smiles": "[OH:3][OH:4]", "numbered_atoms": "1 is the centre, 2 leaves it, and 3 or an atom like it attacks, and parts from 4. Protons on N, O, S and halogens are free to move, so the names are of the starting forms.", "total_charge": 0, "method": {"search": "A learned potential (OrbMol-v2), with a correction for the solvent that we fitted to DFT, searched at random for the complexes, intermediates and saddles, with protons passing directly or by way of the other molecules. It kept only paths on which the named etchant breaks the named bond, though a water may bind the centre too, and which leave the cluster's other bonds whole. So an attack by another of the molecules, on another bond or on a capping group may be faster. Most of that search ran on a quicker network that we taught to copy the potential, which then refined the lowest. A second search tried more of the waters on each metal, and other ways of sharing them and their protons, at the minima and saddles of the likelier paths, and a third did so again at those that then seemed to decide the barrier. DFT converged those that seemed clearly lower, and ωB97M-V chose among them. B3LYP-D4 binds each of a metal's ligands about 10 kJ/mol more weakly than ωB97M-V. That, and its liking for H₃O⁺, were then allowed for in choosing those forms, the paths and the side wells. A further search sought only a 1,2-shift, in which the oxidant's O binds one end of the bond, and the other end moves on to it as the oxidant splits. All structures are closed shells, so no path by way of radicals, or of the solid's own electrons and holes, was searched.", "structures_and_vibrations": "B3LYP-D4 in PySCF, in a C-PCM continuum of water with SMD's radii (but at least 2 Å for metals), then converged the lowest candidates, followed each saddle downhill to both its ends by relaxations in short steps, and gave the vibrations, by differences of its forces. Its basis is def2-SVP on H to F, and def2-TZVP on heavier atoms without the main groups' f functions, with diffuse functions on N, chalcogens and halogens. Every structure, vibration and energy here is from DFT or beyond. ", "energies": "Final energies are single points by PySCF, in the def2-TZVPD basis with density fitting, in SMD's continuum of water at 25 °C, with SMD18's radii for Br and I and at least 2 Å for each metal. Elements past Kr have def2's scalar-relativistic core potentials, and there is no other relativity, no spin–orbit coupling and no counterpoise correction. The second continuum is C-PCM, with 1.2 times the van der Waals radii (1.32 Å for H, and at least 2.4 Å for metals) and no surface tensions. The values in a vacuum are on the same structures. There most ions with two or more negative charges don't bind their last electrons, which only the basis holds in. CCSD(T) is a composite estimate of its basis limit in a vacuum, with ωB97M-V's solvation energy added: Hartree–Fock in quadruple zeta, MP2's correlation extrapolated from triple and quadruple zeta (both by PySCF), and Psi4's DLPNO-CCSD(T) less its local MP2 in triple zeta, with its normal cut-offs, but for a tight one on pairs and looser ones on triples. The bases are jun-cc-pV(n+d)Z for H, B to F and Al to Cl, cc-pwCVnZ for the d block, and aug-cc-pwCVnZ less its highest diffuse shell for the heavier p block, with core potentials from Cu on. The d block's outer cores and the heavier p block's d shells are correlated, and other cores are frozen. On 14 small reactions of ours, the local approximation was 0.014 eV (0.6% of their mean size) from canonical CCSD(T) on average, and at most 0.04 eV (3%), and bound every complex a little too weakly.", "charges_and_bond_orders": "Charges, Wiberg's bond orders (both in intrinsic atomic orbitals) and frontier levels are ωB97M-V's in SMD. Atoms are numbered by their lines in that point's own structure, and angles are in degrees.", "free_energies": "A free energy adds to each method's energy the zero-point and thermal terms of a rigid rotor and harmonic oscillator, with Grimme's free-rotor entropy for soft modes, at 1 mol/L. Each state is the lowest arrangement that was found for it, with no symmetry number or entropy of conformers, so values are for one bond. Changes of conformer and of hydrogen bonds, the moves of protons away from an intermediate's centre or within the reactants' and products' complexes, and a metal's uptake of water are all taken to be fast.", "barriers_and_rates": "The barrier is the largest rise in free energy along the path, from the separate reactants, their complex, or any intermediate that is reached before that rise's top. B3LYP-D4, with estimated thermal terms, judges which minima off the path are so reached. But where such a minimum seemed deep enough to raise the barrier, and its way in lay within about 30 kJ/mol of that top, ωB97M-V at 25 °C settles it for all methods. Every method's barrier is along the path that is lowest by ωB97M-V, which needn't be its own lowest. Rates are Eyring's, with no tunnelling or recrossing. The continuum is that of pure water at 25 °C at every temperature, which is a rough stand-in for a hot or concentrated bath, and its own entropy is counted in the energy. Bringing molecules together costs a gas's entropy here, so a barrier from the separate reactants probably grows too fast with temperature, by roughly 15 kJ/mol in 100 K, and these rates give no reliable activation energy."}, "known_errors": "These calculations missed their check against measurements, in every method. On 31 measured rates of molecules in water, ωB97M-V's barriers are 13 kJ/mol (17%) off on average, which is over a hundredfold in rate. It orders 49 of 53 clearly different pairs of molecules' rates rightly, but its differences are about as far off as the measured ones are large. Against 19 etch rates of Si, Ge and their compounds, each taken as one site's barrier, it's 27 kJ/mol (30%) off, and orders only 16 of 21 clear pairs rightly, so it doesn't predict selectivities. Its 22 activation energies are 30 kJ/mol (51%) too low on average. No molecule tested an oxidation, fluoride's attack on Si, or any bond of Si or Ge but Si–O, and nothing tested HfO₂, ZrO₂, a low-k film or any III–V compound but AlN. For metals, ωB97M-V's barriers are 15 kJ/mol (29%) too low on average for eight exchanges on dissolved Al and Ga. Against nine etch rates of metals' oxides they are 44 (54%) too low, and order only 8 of 14 clear pairs rightly. In our oxidations by peroxides, ωB97M-V is on average 14 kJ/mol (about 12% of the barrier) above CCSD(T) at 100 highest saddles whose O–O is over 1.7 Å, by up to 49, but on average level with it at 292 shorter ones. So a barrier with a long O–O is probably too high, and its choice between two mechanisms with unlike O–O lengths is unreliable. The products' complex is the lowest oxidised form that was found, which may lie further steps beyond the last saddle. In our own tests, three new searches in place of the one, with an earlier and less thorough way of following them up, moved 102 barriers by 4 kJ/mol (6%) on average, 13 of them by over 10, and by at most 26. Converging and vibrating the structures again in a triple-zeta basis on every atom moved 21 smaller cases' barriers by 1.2 kJ/mol (1.4%) on average, and by at most 4. The forces leave out the grid's response. Adding it, on a finer grid, moved 34 structures' free energies by 0.3 kJ/mol on average (0.4% of a typical barrier), and by at most 3.", "separate_reactants": {"about": "The zero of every level is the cluster alone at 1 mol/L, and the etchant together with its waters at 1 mol/L, each in the continuum. Its metal has taken up no more water there, so the other levels include any that it then binds.", "cluster": {"centre": "In2", "centre's_charge": 1.11, "centre's_neighbours": [{"atoms": "In2–P3", "group": "PH₂, which leaves", "length_ang": 2.5, "bond_order": 0.93, "charge": -0.23}, {"atoms": "In2–O1", "group": "OH₂", "length_ang": 2.284, "bond_order": 0.26, "charge": -0.72, "hydrogen_bonds_accepted": 0, "angle_from_the_leaving_atom": 105}, {"atoms": "In2–Cl4", "group": "Cl", "length_ang": 2.434, "bond_order": 0.69, "charge": -0.54, "hydrogen_bonds_accepted": 0, "angle_from_the_leaving_atom": 123}, {"atoms": "In2–Cl5", "group": "Cl", "length_ang": 2.432, "bond_order": 0.68, "charge": -0.54, "hydrogen_bonds_accepted": 0, "angle_from_the_leaving_atom": 124}], "highest_filled_eV": -9.308, "lowest_empty_eV": 0.065}, "etchant_with_its_waters": {"molecules": "H₂O₂ + 3 H₂O", "highest_filled_eV": -10.452}}, "mechanism": "oxidation in several steps", "lowest_path_found": [{"point": "the reactants' complex", "molecules": "InH₄POCl₂ + H₂O₂ + 3 H₂O", "free_energy_at_25_C_kJ_per_mol": {"ωB97M-V": 14.2, "PBE0-D3(BJ)": 8.0, "r²SCAN-D4": 7.9, "LC-ωPBE-D3(BJ)": 13.2, "ωB97M-V in C-PCM": 14.2}, "energy_without_thermal_terms_by_ωB97M-V_kJ_per_mol": -48.9, "centre": "In2", "centre's_charge": 1.09, "centre's_neighbours": [{"atoms": "In2–P5", "group": "PH₂, which leaves", "length_ang": 2.501, "bond_order": 0.94, "charge": -0.22}, {"atoms": "In2–O1", "group": "OH₂", "length_ang": 2.21, "bond_order": 0.33, "charge": -0.75, "hydrogen_bonds_accepted": 0, "angle_from_the_leaving_atom": 109}, {"atoms": "In2–Cl3", "group": "Cl", "length_ang": 2.489, "bond_order": 0.6, "charge": -0.52, "hydrogen_bonds_accepted": 2, "angle_from_the_leaving_atom": 116}, {"atoms": "In2–Cl4", "group": "Cl", "length_ang": 2.427, "bond_order": 0.71, "charge": -0.52, "hydrogen_bonds_accepted": 0, "angle_from_the_leaving_atom": 128}]}, {"point": "saddle 1", "what": "Between the two ends of its descents, H19 moves from O9 to P5.", "unstable_mode_per_cm": "1031i", "that_mode_mostly_changes": ["O9–H19", "P5–H19"], "free_energy_at_25_C_kJ_per_mol": {"ωB97M-V": 93.2, "PBE0-D3(BJ)": 76.2, "r²SCAN-D4": 68.8, "LC-ωPBE-D3(BJ)": 75.1, "ωB97M-V in C-PCM": 82.5}, "energy_without_thermal_terms_by_ωB97M-V_kJ_per_mol": 38.1, "centre": "In2", "centre's_charge": 1.15, "centre's_neighbours": [{"atoms": "In2–P5", "group": "PH₃, which leaves", "length_ang": 2.522, "bond_order": 0.73, "charge": 0.02}, {"atoms": "In2–O1", "group": "OH", "length_ang": 2.105, "bond_order": 0.46, "charge": -0.88, "hydrogen_bonds_accepted": 2, "angle_from_the_leaving_atom": 104}, {"atoms": "In2–Cl3", "group": "Cl", "length_ang": 2.426, "bond_order": 0.7, "charge": -0.52, "hydrogen_bonds_accepted": 0, "angle_from_the_leaving_atom": 119}, {"atoms": "In2–Cl4", "group": "Cl", "length_ang": 2.434, "bond_order": 0.7, "charge": -0.53, "hydrogen_bonds_accepted": 0, "angle_from_the_leaving_atom": 115}], "other_changing_bonds": [{"atoms": "P5–H19", "length_ang": 1.609, "bond_order": 0.64}, {"atoms": "O9–H19", "length_ang": 1.355, "bond_order": 0.3}]}, {"point": "intermediate 1", "what": "an intermediate with the bond whole, and no new group other than water on the metal", "molecules": "InH₈PO₃Cl₂ + H₂O₂ + H₂O", "free_energy_at_25_C_kJ_per_mol": {"ωB97M-V": 33.7, "PBE0-D3(BJ)": 43.3, "r²SCAN-D4": 22.8, "LC-ωPBE-D3(BJ)": 25.8, "ωB97M-V in C-PCM": 19.5}, "energy_without_thermal_terms_by_ωB97M-V_kJ_per_mol": -27.2, "centre": "In2", "centre's_charge": 1.22, "centre's_neighbours": [{"atoms": "In2–P5", "group": "PH₃, which leaves", "length_ang": 2.711, "bond_order": 0.47, "charge": 0.21}, {"atoms": "In2–O1", "group": "OH₂", "length_ang": 2.292, "bond_order": 0.28, "charge": -0.74, "hydrogen_bonds_accepted": 0, "angle_from_the_leaving_atom": 173}, {"atoms": "In2–Cl3", "group": "Cl", "length_ang": 2.486, "bond_order": 0.62, "charge": -0.57, "hydrogen_bonds_accepted": 0, "angle_from_the_leaving_atom": 93}, {"atoms": "In2–Cl4", "group": "Cl", "length_ang": 2.521, "bond_order": 0.57, "charge": -0.56, "hydrogen_bonds_accepted": 1, "angle_from_the_leaving_atom": 87}, {"atoms": "In2–O8", "group": "OH", "length_ang": 2.129, "bond_order": 0.44, "charge": -0.93, "hydrogen_bonds_accepted": 1, "angle_from_the_leaving_atom": 93}, {"atoms": "In2–O10", "group": "OH₂", "length_ang": 2.325, "bond_order": 0.24, "charge": -0.74, "hydrogen_bonds_accepted": 0, "angle_from_the_leaving_atom": 89}]}, {"point": "saddle 2", "what": "Between the two ends of its descents, In2–O7 forms and H11 moves from O7 to O1.", "unstable_mode_per_cm": "991i", "that_mode_mostly_changes": ["O7–H11", "O1–H11"], "free_energy_at_25_C_kJ_per_mol": {"ωB97M-V": 72.2, "PBE0-D3(BJ)": 72.6, "r²SCAN-D4": 51.2, "LC-ωPBE-D3(BJ)": 59.1, "ωB97M-V in C-PCM": 60.8}, "energy_without_thermal_terms_by_ωB97M-V_kJ_per_mol": 18.9, "centre": "In2", "centre's_charge": 1.2, "centre's_neighbours": [{"atoms": "In2–P5", "group": "PH₃, which leaves", "length_ang": 2.643, "bond_order": 0.55, "charge": 0.24}, {"atoms": "In2–O1", "group": "OH₂", "length_ang": 2.237, "bond_order": 0.31, "charge": -0.81, "hydrogen_bonds_accepted": 1, "angle_from_the_leaving_atom": 150}, {"atoms": "In2–Cl3", "group": "Cl", "length_ang": 2.515, "bond_order": 0.57, "charge": -0.55, "hydrogen_bonds_accepted": 1, "angle_from_the_leaving_atom": 89}, {"atoms": "In2–Cl4", "group": "Cl", "length_ang": 2.433, "bond_order": 0.7, "charge": -0.53, "hydrogen_bonds_accepted": 0, "angle_from_the_leaving_atom": 108}, {"atoms": "In2–O7", "group": "O(O)", "length_ang": 2.504, "bond_order": 0.18, "charge": -0.49, "hydrogen_bonds_accepted": 2, "angle_from_the_leaving_atom": 91}, {"atoms": "In2–O9", "group": "OH₂", "length_ang": 2.256, "bond_order": 0.3, "charge": -0.76, "hydrogen_bonds_accepted": 0, "angle_from_the_leaving_atom": 86}], "other_changing_bonds": [{"atoms": "O1–H11", "length_ang": 1.205, "bond_order": 0.43}, {"atoms": "O7–H11", "length_ang": 1.229, "bond_order": 0.4}]}, {"point": "intermediate 2", "what": "an intermediate with the bond whole, and a new group other than water on the metal", "molecules": "InH₈PO₄Cl₂ + 2 H₂O", "free_energy_at_25_C_kJ_per_mol": {"ωB97M-V": 27.6, "PBE0-D3(BJ)": 38.4, "r²SCAN-D4": 16.3, "LC-ωPBE-D3(BJ)": 21.9, "ωB97M-V in C-PCM": 12.9}, "energy_without_thermal_terms_by_ωB97M-V_kJ_per_mol": -33.5, "centre": "In2", "centre's_charge": 1.19, "centre's_neighbours": [{"atoms": "In2–P5", "group": "PH₃, which leaves", "length_ang": 2.714, "bond_order": 0.47, "charge": 0.21}, {"atoms": "In2–O1", "group": "OH₂", "length_ang": 2.285, "bond_order": 0.28, "charge": -0.75, "hydrogen_bonds_accepted": 0, "angle_from_the_leaving_atom": 172}, {"atoms": "In2–Cl3", "group": "Cl", "length_ang": 2.482, "bond_order": 0.62, "charge": -0.57, "hydrogen_bonds_accepted": 0, "angle_from_the_leaving_atom": 96}, {"atoms": "In2–Cl4", "group": "Cl", "length_ang": 2.481, "bond_order": 0.62, "charge": -0.57, "hydrogen_bonds_accepted": 0, "angle_from_the_leaving_atom": 91}, {"atoms": "In2–O7", "group": "O(O)", "length_ang": 2.195, "bond_order": 0.39, "charge": -0.57, "hydrogen_bonds_accepted": 1, "angle_from_the_leaving_atom": 89}, {"atoms": "In2–O9", "group": "OH₂", "length_ang": 2.311, "bond_order": 0.25, "charge": -0.75, "hydrogen_bonds_accepted": 0, "angle_from_the_leaving_atom": 86}]}, {"point": "saddle 3", "what": "Between the two ends of its descents, P5–O7 forms, In2–P5 breaks and O6–O7 breaks.", "unstable_mode_per_cm": "548i", "that_mode_mostly_changes": ["O6–O7", "P5–O7"], "free_energy_at_25_C_kJ_per_mol": {"ωB97M-V": 110.9, "PBE0-D3(BJ)": 104.7, "r²SCAN-D4": 54.0, "LC-ωPBE-D3(BJ)": 126.0, "ωB97M-V in C-PCM": 93.4}, "energy_without_thermal_terms_by_ωB97M-V_kJ_per_mol": 50.5, "centre": "In2", "centre's_charge": 1.26, "centre's_neighbours": [{"atoms": "In2–P5", "group": "PH₃(O), which leaves", "length_ang": 3.052, "bond_order": 0.2, "charge": 0.35}, {"atoms": "In2–O1", "group": "OH₂", "length_ang": 2.298, "bond_order": 0.27, "charge": -0.74, "hydrogen_bonds_accepted": 0, "angle_from_the_leaving_atom": 91}, {"atoms": "In2–Cl3", "group": "Cl", "length_ang": 2.423, "bond_order": 0.7, "charge": -0.53, "hydrogen_bonds_accepted": 0, "angle_from_the_leaving_atom": 91}, {"atoms": "In2–Cl4", "group": "Cl", "length_ang": 2.428, "bond_order": 0.69, "charge": -0.53, "hydrogen_bonds_accepted": 0, "angle_from_the_leaving_atom": 158}, {"atoms": "In2–O7", "group": "O(O)(P)", "length_ang": 2.121, "bond_order": 0.42, "charge": -0.6, "hydrogen_bonds_accepted": 0, "angle_from_the_leaving_atom": 44}, {"atoms": "In2–O9", "group": "OH₂", "length_ang": 2.294, "bond_order": 0.27, "charge": -0.74, "hydrogen_bonds_accepted": 0, "angle_from_the_leaving_atom": 86}], "other_changing_bonds": [{"atoms": "P5–O7", "length_ang": 2.134, "bond_order": 0.37}, {"atoms": "O6–O7", "length_ang": 1.723, "bond_order": 0.69}]}, {"point": "the products' complex", "molecules": "InH₈PO₄Cl₂ + 2 H₂O", "free_energy_at_25_C_kJ_per_mol": {"ωB97M-V": -325.9, "PBE0-D3(BJ)": -306.6, "r²SCAN-D4": -337.9, "LC-ωPBE-D3(BJ)": -337.4, "ωB97M-V in C-PCM": -345.0}, "energy_without_thermal_terms_by_ωB97M-V_kJ_per_mol": -395.6, "centre": "In2", "centre's_charge": 1.31, "centre's_neighbours": [{"atoms": "In2–P5", "group": "PH₃(O), which leaves", "length_ang": 3.424, "bond_order": 0, "charge": 1.26}, {"atoms": "In2–O1", "group": "OH₂", "length_ang": 2.308, "bond_order": 0.26, "charge": -0.74, "hydrogen_bonds_accepted": 0}, {"atoms": "In2–Cl3", "group": "Cl", "length_ang": 2.482, "bond_order": 0.62, "charge": -0.57, "hydrogen_bonds_accepted": 0}, {"atoms": "In2–Cl4", "group": "Cl", "length_ang": 2.482, "bond_order": 0.64, "charge": -0.57, "hydrogen_bonds_accepted": 0}, {"atoms": "In2–O6", "group": "OH", "length_ang": 2.133, "bond_order": 0.43, "charge": -0.91, "hydrogen_bonds_accepted": 2}, {"atoms": "In2–O7", "group": "O(P)", "length_ang": 2.248, "bond_order": 0.3, "charge": -0.99, "hydrogen_bonds_accepted": 0}, {"atoms": "In2–O9", "group": "OH₂", "length_ang": 2.293, "bond_order": 0.27, "charge": -0.74, "hydrogen_bonds_accepted": 0}]}], "barrier": {"at_25_C_kJ_per_mol": {"ωB97M-V": 110.9, "PBE0-D3(BJ)": 104.7, "r²SCAN-D4": 68.8, "LC-ωPBE-D3(BJ)": 126.0, "ωB97M-V in C-PCM": 93.4}, "range_over_the_methods_kJ_per_mol": 57.2, "that_range_as_percent_of_ωB97M-V's_barrier": 52, "by_ωB97M-V_it_runs": "from the separate reactants to saddle 3", "its_parts_by_ωB97M-V_kJ_per_mol": {"energy_in_a_vacuum": -42.7, "the_continuum": 93.2, "zero_point_energy": 0.1, "thermal_enthalpy": -3.6, "minus_T_times_entropy": 63.8}, "the_same_rise_by_the_structures'_B3LYP-D4_kJ_per_mol": 93.0}, "rates": [{"celsius": 25, "barrier_by_ωB97M-V_kJ_per_mol": 110.9, "log10_of_the_rate_per_second_with_1_mol_per_L_of_etchant": {"ωB97M-V": -6.6, "PBE0-D3(BJ)": -5.5, "r²SCAN-D4": 0.7, "LC-ωPBE-D3(BJ)": -9.3, "ωB97M-V in C-PCM": -3.6}}, {"celsius": 80, "barrier_by_ωB97M-V_kJ_per_mol": 122.7, "log10_of_the_rate_per_second_with_1_mol_per_L_of_etchant": {"ωB97M-V": -5.3, "PBE0-D3(BJ)": -4.4, "r²SCAN-D4": 0.9, "LC-ωPBE-D3(BJ)": -7.5, "ωB97M-V in C-PCM": -2.7}}], "another_path": {"mechanism": "oxidation in several steps", "points": ["the reactants' complex", {"point": "saddle 4", "what": "Between the two ends of its descents, P5–O6 forms, O6–O7 breaks and H18 moves from O8 to O7.", "unstable_mode_per_cm": "550i", "that_mode_mostly_changes": ["O6–O7", "P5–O6"], "free_energy_at_25_C_kJ_per_mol": {"ωB97M-V": 120.8, "PBE0-D3(BJ)": 109.6, "r²SCAN-D4": 63.6, "LC-ωPBE-D3(BJ)": 142.3, "ωB97M-V in C-PCM": 103.1}, "energy_without_thermal_terms_by_ωB97M-V_kJ_per_mol": 59.6, "centre": "In2", "centre's_charge": 1.12, "centre's_neighbours": [{"atoms": "In2–P5", "group": "PH₂(O), which leaves", "length_ang": 2.554, "bond_order": 0.76, "charge": -0.13}, {"atoms": "In2–O1", "group": "OH₂", "length_ang": 2.38, "bond_order": 0.22, "charge": -0.75, "hydrogen_bonds_accepted": 0, "angle_from_the_leaving_atom": 92}, {"atoms": "In2–Cl3", "group": "Cl", "length_ang": 2.502, "bond_order": 0.61, "charge": -0.59, "hydrogen_bonds_accepted": 0, "angle_from_the_leaving_atom": 104}, {"atoms": "In2–Cl4", "group": "Cl", "length_ang": 2.506, "bond_order": 0.6, "charge": -0.59, "hydrogen_bonds_accepted": 0, "angle_from_the_leaving_atom": 106}, {"atoms": "In2–O9", "group": "OH₂", "length_ang": 2.333, "bond_order": 0.24, "charge": -0.71, "hydrogen_bonds_accepted": 0, "angle_from_the_leaving_atom": 163}, {"atoms": "In2–O10", "group": "OH₂", "length_ang": 2.377, "bond_order": 0.22, "charge": -0.75, "hydrogen_bonds_accepted": 0, "angle_from_the_leaving_atom": 90}], "other_changing_bonds": [{"atoms": "P5–O6", "length_ang": 2.329, "bond_order": 0.28}, {"atoms": "O6–O7", "length_ang": 1.713, "bond_order": 0.74}]}, {"point": "intermediate 3", "what": "an intermediate with the bond whole, and no new group other than water on the metal, after the oxidant has split", "molecules": "InH₈PO₄Cl₂ + 2 H₂O", "free_energy_at_25_C_kJ_per_mol": {"ωB97M-V": -296.9, "PBE0-D3(BJ)": -287.2, "r²SCAN-D4": -305.9, "LC-ωPBE-D3(BJ)": -307.1, "ωB97M-V in C-PCM": -317.4}, "energy_without_thermal_terms_by_ωB97M-V_kJ_per_mol": -370.1, "centre": "In2", "centre's_charge": 1.18, "centre's_neighbours": [{"atoms": "In2–P5", "group": "PH₂(O), which leaves", "length_ang": 2.702, "bond_order": 0.51, "charge": 0.75}, {"atoms": "In2–O1", "group": "OH", "length_ang": 2.156, "bond_order": 0.4, "charge": -0.89, "hydrogen_bonds_accepted": 2, "angle_from_the_leaving_atom": 92}, {"atoms": "In2–Cl3", "group": "Cl", "length_ang": 2.497, "bond_order": 0.61, "charge": -0.58, "hydrogen_bonds_accepted": 0, "angle_from_the_leaving_atom": 96}, {"atoms": "In2–Cl4", "group": "Cl", "length_ang": 2.494, "bond_order": 0.61, "charge": -0.58, "hydrogen_bonds_accepted": 0, "angle_from_the_leaving_atom": 92}, {"atoms": "In2–O8", "group": "OH₂", "length_ang": 2.297, "bond_order": 0.26, "charge": -0.74, "hydrogen_bonds_accepted": 0, "angle_from_the_leaving_atom": 170}, {"atoms": "In2–O10", "group": "OH₂", "length_ang": 2.35, "bond_order": 0.23, "charge": -0.74, "hydrogen_bonds_accepted": 0, "angle_from_the_leaving_atom": 89}]}, {"point": "saddle 5", "what": "Between the two ends of its descents, H19 moves from O6 to O9 and H22 moves from O9 to O10.", "unstable_mode_per_cm": "872i", "that_mode_mostly_changes": ["O9–H19", "O6–H19"], "free_energy_at_25_C_kJ_per_mol": {"ωB97M-V": -298.0, "PBE0-D3(BJ)": -294.4, "r²SCAN-D4": -316.1, "LC-ωPBE-D3(BJ)": -313.0, "ωB97M-V in C-PCM": -315.3}, "energy_without_thermal_terms_by_ωB97M-V_kJ_per_mol": -353.3, "note": "By ωB97M-V, with the thermal terms, it lies under a neighbouring minimum, and so is no barrier from that side.", "centre": "In2", "centre's_charge": 1.16, "centre's_neighbours": [{"atoms": "In2–P5", "group": "PH₂(O), which leaves", "length_ang": 2.63, "bond_order": 0.58, "charge": 0.79}, {"atoms": "In2–O1", "group": "OH₂", "length_ang": 2.372, "bond_order": 0.22, "charge": -0.74, "hydrogen_bonds_accepted": 0, "angle_from_the_leaving_atom": 85}, {"atoms": "In2–Cl3", "group": "Cl", "length_ang": 2.528, "bond_order": 0.57, "charge": -0.6, "hydrogen_bonds_accepted": 0, "angle_from_the_leaving_atom": 90}, {"atoms": "In2–Cl4", "group": "Cl", "length_ang": 2.502, "bond_order": 0.61, "charge": -0.59, "hydrogen_bonds_accepted": 0, "angle_from_the_leaving_atom": 100}, {"atoms": "In2–O8", "group": "OH₂", "length_ang": 2.32, "bond_order": 0.25, "charge": -0.73, "hydrogen_bonds_accepted": 0, "angle_from_the_leaving_atom": 169}, {"atoms": "In2–O10", "group": "OH", "length_ang": 2.15, "bond_order": 0.4, "charge": -0.91, "hydrogen_bonds_accepted": 1, "angle_from_the_leaving_atom": 98}], "other_changing_bonds": [{"atoms": "O6–H19", "length_ang": 1.206, "bond_order": 0.43}, {"atoms": "O9–H19", "length_ang": 1.209, "bond_order": 0.42}, {"atoms": "O9–H22", "length_ang": 1.089, "bond_order": 0.56}, {"atoms": "O10–H22", "length_ang": 1.379, "bond_order": 0.29}]}, {"point": "intermediate 4", "what": "an intermediate with the bond whole, and no new group other than water on the metal, after the oxidant has split", "molecules": "InH₈PO₄Cl₂ + 2 H₂O", "free_energy_at_25_C_kJ_per_mol": {"ωB97M-V": -319.5, "PBE0-D3(BJ)": -312.7, "r²SCAN-D4": -331.0, "LC-ωPBE-D3(BJ)": -331.3, "ωB97M-V in C-PCM": -331.2}, "energy_without_thermal_terms_by_ωB97M-V_kJ_per_mol": -390.8, "centre": "In2", "centre's_charge": 1.12, "centre's_neighbours": [{"atoms": "In2–P5", "group": "PH₂(O), which leaves", "length_ang": 2.597, "bond_order": 0.64, "charge": 0.84}, {"atoms": "In2–O1", "group": "OH₂", "length_ang": 2.326, "bond_order": 0.24, "charge": -0.75, "hydrogen_bonds_accepted": 0, "angle_from_the_leaving_atom": 93}, {"atoms": "In2–Cl3", "group": "Cl", "length_ang": 2.511, "bond_order": 0.6, "charge": -0.59, "hydrogen_bonds_accepted": 0, "angle_from_the_leaving_atom": 98}, {"atoms": "In2–Cl4", "group": "Cl", "length_ang": 2.491, "bond_order": 0.62, "charge": -0.58, "hydrogen_bonds_accepted": 0, "angle_from_the_leaving_atom": 102}, {"atoms": "In2–O8", "group": "OH₂", "length_ang": 2.332, "bond_order": 0.24, "charge": -0.71, "hydrogen_bonds_accepted": 0, "angle_from_the_leaving_atom": 168}, {"atoms": "In2–O10", "group": "OH₂", "length_ang": 2.298, "bond_order": 0.26, "charge": -0.75, "hydrogen_bonds_accepted": 0, "angle_from_the_leaving_atom": 95}]}, {"point": "saddle 6", "what": "Between the two ends of its descents, In2–O6 forms.", "unstable_mode_per_cm": "65i", "that_mode_mostly_changes": ["In2–O6"], "free_energy_at_25_C_kJ_per_mol": {"ωB97M-V": -307.0, "PBE0-D3(BJ)": -304.8, "r²SCAN-D4": -318.3, "LC-ωPBE-D3(BJ)": -320.7, "ωB97M-V in C-PCM": -319.4}, "energy_without_thermal_terms_by_ωB97M-V_kJ_per_mol": -377.2, "centre": "In2", "centre's_charge": 1.07, "centre's_neighbours": [{"atoms": "In2–P5", "group": "PH₂(O), which leaves", "length_ang": 2.561, "bond_order": 0.69, "charge": 0.87}, {"atoms": "In2–O1", "group": "OH₂", "length_ang": 2.345, "bond_order": 0.24, "charge": -0.75, "hydrogen_bonds_accepted": 0, "angle_from_the_leaving_atom": 88}, {"atoms": "In2–Cl3", "group": "Cl", "length_ang": 2.454, "bond_order": 0.66, "charge": -0.55, "hydrogen_bonds_accepted": 0, "angle_from_the_leaving_atom": 110}, {"atoms": "In2–Cl4", "group": "Cl", "length_ang": 2.435, "bond_order": 0.68, "charge": -0.53, "hydrogen_bonds_accepted": 0, "angle_from_the_leaving_atom": 147}, {"atoms": "In2–O6", "group": "OH₂", "length_ang": 3.067, "bond_order": 0.07, "charge": -0.75, "hydrogen_bonds_accepted": 1, "angle_from_the_leaving_atom": 68}, {"atoms": "In2–O10", "group": "OH₂", "length_ang": 2.337, "bond_order": 0.25, "charge": -0.75, "hydrogen_bonds_accepted": 0, "angle_from_the_leaving_atom": 91}]}, {"point": "intermediate 5", "what": "an intermediate with the bond whole, after the oxidant has split", "molecules": "InH₈PO₄Cl₂ + 2 H₂O", "free_energy_at_25_C_kJ_per_mol": {"ωB97M-V": -319.8, "PBE0-D3(BJ)": -313.2, "r²SCAN-D4": -331.3, "LC-ωPBE-D3(BJ)": -331.5, "ωB97M-V in C-PCM": -332.4}, "energy_without_thermal_terms_by_ωB97M-V_kJ_per_mol": -390.7, "centre": "In2", "centre's_charge": 1.12, "centre's_neighbours": [{"atoms": "In2–P5", "group": "PH₂(O), which leaves", "length_ang": 2.598, "bond_order": 0.65, "charge": 0.84}, {"atoms": "In2–O1", "group": "OH₂", "length_ang": 2.334, "bond_order": 0.24, "charge": -0.71, "hydrogen_bonds_accepted": 0, "angle_from_the_leaving_atom": 169}, {"atoms": "In2–Cl3", "group": "Cl", "length_ang": 2.493, "bond_order": 0.62, "charge": -0.58, "hydrogen_bonds_accepted": 0, "angle_from_the_leaving_atom": 102}, {"atoms": "In2–Cl4", "group": "Cl", "length_ang": 2.512, "bond_order": 0.59, "charge": -0.59, "hydrogen_bonds_accepted": 0, "angle_from_the_leaving_atom": 98}, {"atoms": "In2–O6", "group": "OH₂", "length_ang": 2.321, "bond_order": 0.24, "charge": -0.75, "hydrogen_bonds_accepted": 0, "angle_from_the_leaving_atom": 94}, {"atoms": "In2–O8", "group": "OH₂", "length_ang": 2.297, "bond_order": 0.26, "charge": -0.75, "hydrogen_bonds_accepted": 0, "angle_from_the_leaving_atom": 95}]}, {"point": "saddle 7", "what": "Between the two ends of its descents, In2–O7 forms.", "unstable_mode_per_cm": "79i", "that_mode_mostly_changes": ["In2–O7"], "free_energy_at_25_C_kJ_per_mol": {"ωB97M-V": -308.3, "PBE0-D3(BJ)": -306.0, "r²SCAN-D4": -319.6, "LC-ωPBE-D3(BJ)": -321.9, "ωB97M-V in C-PCM": -320.7}, "energy_without_thermal_terms_by_ωB97M-V_kJ_per_mol": -377.1, "centre": "In2", "centre's_charge": 1.07, "centre's_neighbours": [{"atoms": "In2–P5", "group": "PH₂(O), which leaves", "length_ang": 2.562, "bond_order": 0.69, "charge": 0.87}, {"atoms": "In2–Cl3", "group": "Cl", "length_ang": 2.456, "bond_order": 0.66, "charge": -0.55, "hydrogen_bonds_accepted": 0, "angle_from_the_leaving_atom": 110}, {"atoms": "In2–Cl4", "group": "Cl", "length_ang": 2.435, "bond_order": 0.68, "charge": -0.53, "hydrogen_bonds_accepted": 0, "angle_from_the_leaving_atom": 146}, {"atoms": "In2–O6", "group": "OH₂", "length_ang": 2.344, "bond_order": 0.24, "charge": -0.75, "hydrogen_bonds_accepted": 0, "angle_from_the_leaving_atom": 89}, {"atoms": "In2–O7", "group": "OH₂", "length_ang": 3.056, "bond_order": 0.07, "charge": -0.75, "hydrogen_bonds_accepted": 1, "angle_from_the_leaving_atom": 69}, {"atoms": "In2–O8", "group": "OH₂", "length_ang": 2.336, "bond_order": 0.25, "charge": -0.75, "hydrogen_bonds_accepted": 0, "angle_from_the_leaving_atom": 90}]}, {"point": "intermediate 6", "what": "an intermediate with the bond whole, after the oxidant has split", "molecules": "InH₈PO₄Cl₂ + 2 H₂O", "free_energy_at_25_C_kJ_per_mol": {"ωB97M-V": -319.5, "PBE0-D3(BJ)": -312.7, "r²SCAN-D4": -331.0, "LC-ωPBE-D3(BJ)": -331.3, "ωB97M-V in C-PCM": -331.3}, "energy_without_thermal_terms_by_ωB97M-V_kJ_per_mol": -390.8, "centre": "In2", "centre's_charge": 1.12, "centre's_neighbours": [{"atoms": "In2–P5", "group": "PH₂(O), which leaves", "length_ang": 2.598, "bond_order": 0.65, "charge": 0.84}, {"atoms": "In2–Cl3", "group": "Cl", "length_ang": 2.5, "bond_order": 0.61, "charge": -0.58, "hydrogen_bonds_accepted": 0, "angle_from_the_leaving_atom": 100}, {"atoms": "In2–Cl4", "group": "Cl", "length_ang": 2.503, "bond_order": 0.6, "charge": -0.58, "hydrogen_bonds_accepted": 0, "angle_from_the_leaving_atom": 100}, {"atoms": "In2–O6", "group": "OH₂", "length_ang": 2.29, "bond_order": 0.26, "charge": -0.75, "hydrogen_bonds_accepted": 0, "angle_from_the_leaving_atom": 96}, {"atoms": "In2–O7", "group": "OH₂", "length_ang": 2.329, "bond_order": 0.24, "charge": -0.75, "hydrogen_bonds_accepted": 0, "angle_from_the_leaving_atom": 92}, {"atoms": "In2–O8", "group": "OH₂", "length_ang": 2.333, "bond_order": 0.24, "charge": -0.72, "hydrogen_bonds_accepted": 0, "angle_from_the_leaving_atom": 169}]}, {"point": "saddle 8", "what": "Between the two ends of its descents, H12 moves from O9 to O10 and H19 moves from O6 to O9.", "unstable_mode_per_cm": "988i", "that_mode_mostly_changes": ["O6–H19", "O9–H19", "O9–H12", "O10–H12"], "free_energy_at_25_C_kJ_per_mol": {"ωB97M-V": -297.7, "PBE0-D3(BJ)": -295.7, "r²SCAN-D4": -317.4, "LC-ωPBE-D3(BJ)": -314.1, "ωB97M-V in C-PCM": -315.8}, "energy_without_thermal_terms_by_ωB97M-V_kJ_per_mol": -350.5, "centre": "In2", "centre's_charge": 1.17, "centre's_neighbours": [{"atoms": "In2–P5", "group": "PH₂(O), which leaves", "length_ang": 2.638, "bond_order": 0.57, "charge": 0.78}, {"atoms": "In2–Cl3", "group": "Cl", "length_ang": 2.494, "bond_order": 0.62, "charge": -0.58, "hydrogen_bonds_accepted": 0, "angle_from_the_leaving_atom": 98}, {"atoms": "In2–Cl4", "group": "Cl", "length_ang": 2.515, "bond_order": 0.58, "charge": -0.59, "hydrogen_bonds_accepted": 0, "angle_from_the_leaving_atom": 90}, {"atoms": "In2–O6", "group": "OH", "length_ang": 2.178, "bond_order": 0.37, "charge": -0.85, "hydrogen_bonds_accepted": 1, "angle_from_the_leaving_atom": 97}, {"atoms": "In2–O7", "group": "OH₂", "length_ang": 2.335, "bond_order": 0.24, "charge": -0.71, "hydrogen_bonds_accepted": 0, "angle_from_the_leaving_atom": 173}, {"atoms": "In2–O8", "group": "OH₂", "length_ang": 2.323, "bond_order": 0.24, "charge": -0.75, "hydrogen_bonds_accepted": 0, "angle_from_the_leaving_atom": 92}], "other_changing_bonds": [{"atoms": "O6–H19", "length_ang": 1.222, "bond_order": 0.41}, {"atoms": "O9–H12", "length_ang": 1.317, "bond_order": 0.33}, {"atoms": "O9–H19", "length_ang": 1.198, "bond_order": 0.44}, {"atoms": "O10–H12", "length_ang": 1.121, "bond_order": 0.52}]}, {"point": "intermediate 7", "what": "an intermediate with the bond whole, after the oxidant has split", "molecules": "InH₈PO₄Cl₂ + 2 H₂O", "free_energy_at_25_C_kJ_per_mol": {"ωB97M-V": -300.4, "PBE0-D3(BJ)": -291.5, "r²SCAN-D4": -309.8, "LC-ωPBE-D3(BJ)": -312.7, "ωB97M-V in C-PCM": -317.7}, "energy_without_thermal_terms_by_ωB97M-V_kJ_per_mol": -368.3, "centre": "In2", "centre's_charge": 1.18, "centre's_neighbours": [{"atoms": "In2–P5", "group": "PH₂(O), which leaves", "length_ang": 2.651, "bond_order": 0.54, "charge": 0.75}, {"atoms": "In2–Cl3", "group": "Cl", "length_ang": 2.496, "bond_order": 0.61, "charge": -0.58, "hydrogen_bonds_accepted": 0, "angle_from_the_leaving_atom": 98}, {"atoms": "In2–Cl4", "group": "Cl", "length_ang": 2.516, "bond_order": 0.58, "charge": -0.59, "hydrogen_bonds_accepted": 0, "angle_from_the_leaving_atom": 87}, {"atoms": "In2–O6", "group": "OH", "length_ang": 2.133, "bond_order": 0.42, "charge": -0.89, "hydrogen_bonds_accepted": 2, "angle_from_the_leaving_atom": 101}, {"atoms": "In2–O7", "group": "OH₂", "length_ang": 2.346, "bond_order": 0.23, "charge": -0.75, "hydrogen_bonds_accepted": 0, "angle_from_the_leaving_atom": 86}, {"atoms": "In2–O8", "group": "OH₂", "length_ang": 2.341, "bond_order": 0.23, "charge": -0.71, "hydrogen_bonds_accepted": 0, "angle_from_the_leaving_atom": 169}]}, {"point": "saddle 9", "what": "Between the two ends of its descents, In2–P5 breaks.", "unstable_mode_per_cm": "78i", "that_mode_mostly_changes": ["In2–P5"], "free_energy_at_25_C_kJ_per_mol": {"ωB97M-V": -285.3, "PBE0-D3(BJ)": -268.4, "r²SCAN-D4": -285.8, "LC-ωPBE-D3(BJ)": -288.4, "ωB97M-V in C-PCM": -300.4}, "energy_without_thermal_terms_by_ωB97M-V_kJ_per_mol": -353.5, "centre": "In2", "centre's_charge": 1.28, "centre's_neighbours": [{"atoms": "In2–P5", "group": "PH₂(O), which leaves", "length_ang": 3.479, "bond_order": 0.15, "charge": 0.57}, {"atoms": "In2–Cl3", "group": "Cl", "length_ang": 2.429, "bond_order": 0.69, "charge": -0.53, "hydrogen_bonds_accepted": 0, "angle_from_the_leaving_atom": 84}, {"atoms": "In2–Cl4", "group": "Cl", "length_ang": 2.432, "bond_order": 0.69, "charge": -0.54, "hydrogen_bonds_accepted": 0, "angle_from_the_leaving_atom": 170}, {"atoms": "In2–O6", "group": "OH", "length_ang": 2.103, "bond_order": 0.46, "charge": -0.88, "hydrogen_bonds_accepted": 2, "angle_from_the_leaving_atom": 66}, {"atoms": "In2–O7", "group": "OH₂", "length_ang": 2.272, "bond_order": 0.28, "charge": -0.74, "hydrogen_bonds_accepted": 0, "angle_from_the_leaving_atom": 85}, {"atoms": "In2–O8", "group": "OH₂", "length_ang": 2.279, "bond_order": 0.28, "charge": -0.74, "hydrogen_bonds_accepted": 0, "angle_from_the_leaving_atom": 81}]}, "the products' complex"], "barrier_at_25_C_kJ_per_mol": {"ωB97M-V": 120.8, "PBE0-D3(BJ)": 109.6, "r²SCAN-D4": 63.6, "LC-ωPBE-D3(BJ)": 142.3, "ωB97M-V in C-PCM": 103.1}}, "other_minima": [{"point": "intermediate 8", "what": "an intermediate with the bond whole, and a new group other than water on the metal", "molecules": "InH₈PO₄Cl₂ + 2 H₂O", "free_energy_at_25_C_kJ_per_mol": {"ωB97M-V": 37.1, "PBE0-D3(BJ)": 45.8, "r²SCAN-D4": 24.3, "LC-ωPBE-D3(BJ)": 29.2, "ωB97M-V in C-PCM": 19.4}, "energy_without_thermal_terms_by_ωB97M-V_kJ_per_mol": -27.2, "centre": "In2", "centre's_charge": 1.2, "centre's_neighbours": [{"atoms": "In2–P5", "group": "PH₃, which leaves", "length_ang": 2.709, "bond_order": 0.47, "charge": 0.21}, {"atoms": "In2–O1", "group": "OH₂", "length_ang": 2.29, "bond_order": 0.27, "charge": -0.73, "hydrogen_bonds_accepted": 0, "angle_from_the_leaving_atom": 172}, {"atoms": "In2–Cl3", "group": "Cl", "length_ang": 2.473, "bond_order": 0.63, "charge": -0.56, "hydrogen_bonds_accepted": 0, "angle_from_the_leaving_atom": 91}, {"atoms": "In2–Cl4", "group": "Cl", "length_ang": 2.472, "bond_order": 0.64, "charge": -0.57, "hydrogen_bonds_accepted": 0, "angle_from_the_leaving_atom": 95}, {"atoms": "In2–O7", "group": "OH(O)", "length_ang": 2.453, "bond_order": 0.2, "charge": -0.41, "hydrogen_bonds_accepted": 0, "angle_from_the_leaving_atom": 83}, {"atoms": "In2–O9", "group": "OH", "length_ang": 2.136, "bond_order": 0.42, "charge": -0.91, "hydrogen_bonds_accepted": 2, "angle_from_the_leaving_atom": 93}]}], "net_reaction": {"about": "That bond's reaction with the neutral reagent, between separate molecules in the continuum with no explicit water, each at 1 mol/L but for water, which is pure. The path's own products may differ from these, as by taking up water. Against eight measured equilibria, ωB97M-V's net reactions are 28 kJ/mol (109%) too favourable for the four in which HF replaces a borate's OH, and 6 (47%) off on average for the rest.", "smiles": "OO + [OH2]->[In]([PH2])([Cl])[Cl] >> O + [OH2]->[In]([Cl])([Cl])[O]P", "free_energy_at_25_C_kJ_per_mol": {"ωB97M-V": -284.4, "PBE0-D3(BJ)": -269.6, "r²SCAN-D4": -276.4, "LC-ωPBE-D3(BJ)": -288.5, "CCSD(T)": -294.8, "ωB97M-V in C-PCM": -276.4}, "energy_without_thermal_terms_by_ωB97M-V_kJ_per_mol": -301.2}, "other_saddles_or_held_points": {"about": "These are the structures' own B3LYP-D4 energies, with no thermal terms, above the reactants' complex. None is on the paths above.", "list": [{"between": ["intermediate 5", "an intermediate with the bond whole, after the oxidant has split"], "is_a_saddle": true, "energy_kJ_per_mol": -297.9, "changing_bonds_ang": ["O–H 1.03", "O–H 1.19", "O–H 1.40", "O–H 1.53", "O–H 1.23", "O–H 1.08"]}, {"between": ["intermediate 5", "an intermediate with the bond whole, after the oxidant has split"], "is_a_saddle": true, "energy_kJ_per_mol": -296.3, "changing_bonds_ang": ["O–H 1.25", "O–H 1.17", "O–H 1.08", "O–H 1.39"]}, {"between": ["the products' complex", "an intermediate with the bond whole, after the oxidant has split"], "is_a_saddle": true, "energy_kJ_per_mol": -274.2, "changing_bonds_ang": ["In–P 3.63"]}, {"between": ["the products' complex", "intermediate 3"], "is_a_saddle": true, "energy_kJ_per_mol": -272.4, "changing_bonds_ang": ["In–P 3.66"]}, {"between": ["the products' complex", "an intermediate with the bond whole, after the oxidant has split"], "is_a_saddle": true, "energy_kJ_per_mol": -267.1, "changing_bonds_ang": ["In–P 3.24"]}, {"between": ["intermediate 8", "intermediate 2"], "is_a_saddle": true, "energy_kJ_per_mol": 58.0, "changing_bonds_ang": ["O–H 1.08", "O–H 1.16", "O–H 1.27", "O–H 1.41"]}, {"between": ["the reactants' complex", "intermediate 4"], "is_a_saddle": true, "energy_kJ_per_mol": 88.3, "changing_bonds_ang": ["P–O 2.33", "O–O 1.73"]}, {"between": ["the reactants' complex", "intermediate 2"], "is_a_saddle": true, "energy_kJ_per_mol": 89.7, "changing_bonds_ang": ["In–O 2.17", "P–H 1.69", "O–H 1.25"]}]}, "starts_in_the_search": 10438, "series": ["InCl₂(H₂O) bound to an element of group V, in which what changes is the group that leaves", "InCl₂(H₂O)–PH₂ with each etchant"], "structures_ang": {"the separate cluster": ["O -1.457 1.219 0.413", "In -0.078 -0.555 0.003", "P 2.156 0.456 -0.484", "Cl -1.442 -1.635 -1.698", "Cl -0.651 -1.696 2.074", "H -1.400 1.918 -0.262", "H -2.404 1.009 0.494", "H 2.559 -0.665 -1.261", "H 2.718 -0.049 0.721"], "the reactants' complex": ["O -0.055 0.598 1.331", "In 1.801 -0.436 0.723", "Cl 0.891 -2.002 -0.985", "Cl 1.990 -1.848 2.687", "P 3.428 1.264 -0.124", "O -2.240 1.429 -1.298", "O -0.939 1.866 -0.859", "O 0.637 0.806 -2.741", "O -2.276 -1.150 -0.579", "O -2.023 -1.033 2.208", "H -0.451 1.080 0.550", "H -2.267 0.468 -1.012", "H 4.124 0.296 -0.901", "H 4.286 1.122 1.002", "H -2.296 -1.173 0.403", "H -0.328 1.530 -1.579", "H 0.797 -0.095 -2.400", "H 1.516 1.216 -2.768", "H -1.382 -1.473 -0.798", "H -0.767 0.007 1.694", "H -2.714 -0.640 2.765", "H -1.734 -1.831 2.680"], "saddle 1": ["O -1.818 0.348 -0.270", "In -1.598 -0.601 1.596", "Cl -2.812 -2.700 1.503", "Cl -2.828 0.794 3.166", "P 0.899 -0.665 1.947", "O -0.038 -2.111 -0.824", "O -0.453 -1.187 -1.849", "O 2.045 -0.124 -2.305", "O 2.062 1.240 0.010", "O -0.267 2.542 -0.268", "H -2.749 0.462 -0.515", "H -1.025 -0.534 -1.314", "H 1.320 -2.004 1.868", "H 1.176 -0.346 3.290", "H -0.685 -2.834 -0.909", "H 1.240 1.805 -0.085", "H 1.122 -0.471 -2.252", "H 2.056 0.457 -3.081", "H 1.636 0.322 0.912", "H 2.127 0.750 -0.859", "H -0.903 1.774 -0.257", "H -0.508 3.085 0.498"], "intermediate 1": ["O -0.708 -1.488 -1.065", "In -1.019 0.335 0.289", "Cl -3.408 -0.206 0.716", "Cl -1.352 1.785 -1.746", "P -1.107 2.602 1.772", "O 2.346 -1.758 0.305", "O 1.211 -2.559 0.690", "O -0.198 -0.824 1.875", "O 0.087 -0.551 -3.470", "O 1.246 0.722 -0.066", "H -0.020 -2.048 -0.638", "H -0.354 -1.247 -1.963", "H -1.154 2.481 3.175", "H -2.226 3.423 1.532", "H 2.968 -1.872 1.046", "H -0.055 3.525 1.612", "H 0.644 -1.894 1.261", "H -0.907 -1.217 2.406", "H -0.230 0.346 -3.251", "H 1.049 -0.459 -3.561", "H 1.446 1.032 -0.964", "H 1.743 -0.127 0.046"], "saddle 2": ["O 1.860 0.724 0.657", "In -0.230 0.170 1.228", "Cl 0.560 -1.597 2.834", "Cl -0.836 1.982 2.734", "P -2.408 -1.262 0.789", "O 1.555 -2.450 -0.062", "O 1.025 -1.173 -0.473", "O 1.396 2.868 -0.943", "O -0.802 1.338 -0.615", "O -0.785 -0.672 -2.402", "H 1.717 -0.271 -0.007", "H 2.519 0.581 1.355", "H -2.139 -2.541 0.272", "H -3.168 -1.547 1.937", "H -0.088 1.998 -0.829", "H 1.771 2.212 -0.307", "H 1.338 -2.476 0.897", "H 1.375 3.710 -0.463", "H -0.852 0.715 -1.391", "H -3.365 -0.754 -0.106", "H -0.382 -0.514 -3.269", "H -0.062 -1.041 -1.837"], "intermediate 2": ["O 1.849 -0.586 -0.682", "In -0.061 0.646 -0.922", "Cl 1.231 2.638 -1.647", "Cl -0.459 -0.438 -3.118", "P -2.504 1.823 -1.029", "O -0.694 0.617 2.075", "O 0.161 1.343 1.148", "O 2.602 0.441 1.695", "O -1.140 -1.128 0.092", "O 0.772 -3.082 -0.201", "H 2.291 -0.285 0.159", "H 1.607 -1.530 -0.533", "H -2.925 2.570 0.088", "H -2.681 2.762 -2.064", "H -1.140 -0.799 1.020", "H 3.244 1.166 1.669", "H -1.447 1.223 2.192", "H 1.705 0.874 1.604", "H -0.548 -1.918 0.070", "H -3.618 0.985 -1.232", "H 1.083 -3.612 0.550", "H 0.672 -3.709 -0.936"], "saddle 3": ["O -2.634 -0.425 -0.294", "In -0.559 -1.257 0.238", "Cl -1.102 -3.439 -0.663", "Cl -1.148 -1.148 2.591", "P 0.535 -0.335 -2.458", "O 0.399 1.701 0.737", "O 0.300 0.528 -0.521", "O 2.463 0.330 1.847", "O 1.596 -1.890 0.701", "O -2.286 2.054 0.558", "H 1.744 0.910 1.477", "H -2.614 0.539 -0.005", "H 1.907 -0.066 -2.617", "H 0.406 -1.365 -3.431", "H 0.783 2.413 0.197", "H -1.303 1.990 0.700", "H 2.033 -1.109 1.160", "H 3.290 0.684 1.486", "H -0.029 0.722 -3.195", "H 1.671 -2.643 1.310", "H -2.787 -0.412 -1.253", "H -2.664 2.217 1.436"], "the products' complex": ["O -2.363 -0.344 -0.414", "In -0.366 -1.057 0.498", "Cl -0.445 -3.013 -1.027", "Cl -1.396 -2.145 2.476", "P 0.610 -0.202 -2.671", "O -0.203 0.842 1.457", "O 0.617 0.074 -1.178", "O 2.418 0.917 1.886", "O 1.810 -1.535 1.039", "O -1.843 2.254 -0.087", "H 1.435 1.047 1.733", "H -2.335 0.655 -0.411", "H 1.453 -1.250 -3.068", "H -0.654 -0.523 -3.188", "H -0.601 0.784 2.339", "H -1.192 1.866 0.569", "H 2.211 -0.688 1.393", "H 2.861 1.452 1.210", "H 1.040 0.920 -3.395", "H 1.918 -2.201 1.736", "H -2.497 -0.610 -1.338", "H -2.480 2.758 0.442"], "saddle 4": ["O -1.659 0.625 0.187", "In -0.511 -0.105 -1.765", "Cl -2.756 -0.648 -2.728", "Cl 0.847 0.055 -3.865", "P 0.219 -2.270 -0.623", "O 0.565 -1.834 1.638", "O 0.850 -1.140 3.178", "O 0.379 1.162 1.888", "O -1.048 2.130 -2.163", "O 1.241 1.076 -0.676", "H -1.011 0.839 0.908", "H -2.224 -0.079 0.543", "H 1.596 -2.275 -0.944", "H -0.173 -3.287 -1.539", "H -0.358 -2.083 1.836", "H 1.791 -1.376 3.240", "H 0.434 1.943 2.458", "H 0.610 0.373 2.452", "H -1.671 2.442 -1.485", "H -0.271 2.709 -2.077", "H 2.084 0.604 -0.761", "H 1.063 1.140 0.299"], "intermediate 3": ["O -0.448 -1.082 -0.637", "In 0.172 0.980 -0.742", "Cl 0.598 0.943 -3.203", "Cl 0.579 3.409 -0.350", "P 2.697 0.342 -0.026", "O 2.852 -0.759 1.142", "O -3.064 -0.949 -0.955", "O -2.051 1.511 -0.968", "O 0.480 -1.661 1.708", "O -0.456 0.907 1.520", "H -2.092 -1.151 -0.803", "H -0.037 -1.574 -1.364", "H 3.490 1.419 0.419", "H 3.507 -0.136 -1.079", "H 0.076 -1.627 0.779", "H -2.261 2.010 -1.774", "H -2.592 0.670 -1.004", "H -3.512 -1.180 -0.127", "H 1.969 -1.172 1.417", "H 0.295 -2.532 2.088", "H -0.025 1.589 2.060", "H -0.176 0.042 1.900"], "saddle 5": ["O -0.166 -1.041 -1.108", "In 0.322 1.116 -0.250", "Cl 0.901 1.773 -2.621", "Cl 0.551 3.374 0.802", "P 2.762 0.193 0.089", "O 3.015 -0.720 1.344", "O -2.906 -0.935 -1.095", "O -1.874 1.583 -0.835", "O 1.020 -1.280 2.583", "O -0.600 0.205 1.466", "H -1.146 -1.152 -1.155", "H 0.154 -1.155 -2.017", "H 3.725 1.227 0.115", "H 3.198 -0.508 -1.059", "H 0.767 -2.198 2.400", "H -1.939 2.058 -1.680", "H -2.369 0.735 -0.965", "H -3.374 -1.302 -0.327", "H 2.032 -1.031 1.969", "H -3.436 -1.187 -1.868", "H -0.904 0.885 2.087", "H 0.267 -0.641 2.124"], "intermediate 4": ["O -1.166 -0.791 -1.356", "In -0.513 1.262 -0.478", "Cl -0.622 2.171 -2.816", "Cl -0.464 3.395 0.807", "P 1.995 0.587 -0.465", "O 2.367 -0.710 0.285", "O 0.489 -2.583 -0.292", "O -2.839 1.416 -0.400", "O 1.144 -0.749 2.686", "O -1.037 0.123 1.447", "H -1.087 -0.805 -2.323", "H -0.565 -1.519 -1.017", "H 2.774 1.670 0.008", "H 2.450 0.525 -1.805", "H 1.541 -0.089 3.274", "H -3.202 2.235 -0.777", "H -3.261 0.695 -0.897", "H 0.845 -3.236 -0.912", "H 1.710 -0.752 1.869", "H 1.248 -1.981 -0.075", "H -0.235 -0.194 1.959", "H -1.572 -0.670 1.278"], "saddle 6": ["O 2.015 -1.943 -0.119", "In 1.085 0.023 -0.996", "Cl 3.249 0.777 -1.874", "Cl 0.143 -1.276 -2.826", "P 0.785 0.869 1.403", "O -1.577 -0.913 0.206", "O -0.671 1.100 1.830", "O -1.923 2.611 -0.062", "O -0.142 -3.119 0.893", "O -0.088 1.857 -1.843", "H 2.417 -2.521 -0.787", "H 1.268 -2.471 0.292", "H 1.567 2.035 1.565", "H 1.443 -0.027 2.275", "H -2.367 -0.781 -0.337", "H -0.807 2.181 -1.222", "H -1.879 3.554 0.160", "H -1.534 2.138 0.717", "H -0.141 -3.210 1.858", "H -0.763 -2.375 0.701", "H -1.548 -0.169 0.849", "H -0.531 1.658 -2.684"], "intermediate 5": ["O -0.691 -1.019 -2.953", "In -0.126 0.559 -1.329", "Cl 1.707 1.240 -2.875", "Cl -1.975 2.013 -2.209", "P 0.426 1.941 0.801", "O -1.767 -0.691 -0.267", "O 0.696 1.158 2.105", "O 1.093 -1.280 -0.690", "O 2.345 -0.916 1.625", "O -1.083 -0.879 2.296", "H -0.696 -0.670 -3.861", "H -1.579 -1.389 -2.813", "H -0.615 2.879 1.002", "H 1.500 2.822 0.526", "H -2.636 -0.262 -0.331", "H -0.443 -0.121 2.337", "H 1.593 -1.169 0.173", "H 0.537 -2.068 -0.576", "H 1.825 -0.113 1.896", "H 3.258 -0.609 1.516", "H -1.575 -0.779 0.714", "H -1.794 -0.650 2.913"], "saddle 7": ["O 1.372 2.423 -1.701", "In -0.530 -0.881 -1.040", "Cl -2.308 -2.104 -2.212", "Cl 1.505 -1.749 -2.059", "P -1.534 0.717 0.692", "O -0.568 0.854 -2.615", "O 1.645 0.713 0.399", "O -0.294 -2.527 0.601", "O 0.262 -1.360 2.930", "O -0.634 0.998 1.903", "H 1.563 1.878 -0.899", "H 1.077 3.283 -1.363", "H -1.907 1.912 0.037", "H -2.794 0.211 1.085", "H 0.140 1.515 -2.357", "H 2.364 0.151 0.720", "H 0.396 -3.178 0.392", "H -0.060 -2.153 1.502", "H -0.083 -0.463 2.688", "H -0.304 -1.670 3.653", "H 1.040 0.864 1.160", "H -0.350 0.567 -3.517"], "intermediate 6": ["O 1.864 1.425 1.382", "In -0.552 -0.398 -1.259", "Cl -2.624 -1.788 -1.417", "Cl -0.589 0.690 -3.513", "P -1.448 1.557 0.199", "O 0.182 -1.694 0.482", "O 1.641 0.359 -1.051", "O 0.620 -2.110 -2.327", "O -0.601 -0.677 2.800", "O -0.825 1.726 1.602", "H 0.904 1.616 1.545", "H 2.307 2.287 1.408", "H -1.332 2.761 -0.537", "H -2.858 1.463 0.295", "H 1.151 -1.731 0.529", "H 1.858 1.026 -1.721", "H 0.485 -2.982 -1.918", "H 0.375 -2.224 -3.261", "H -0.751 0.245 2.462", "H -1.471 -0.994 3.084", "H 1.788 0.799 -0.162", "H -0.122 -1.358 1.379"], "saddle 8": ["O -0.793 1.097 2.363", "In 0.112 -0.090 -1.512", "Cl 1.082 -1.835 -3.007", "Cl 0.442 1.889 -3.028", "P 2.305 0.536 -0.186", "O -0.646 -1.550 -0.085", "O -1.935 -0.401 -2.592", "O -1.180 1.381 -0.261", "O 0.517 -1.237 2.009", "O 2.563 -0.202 1.192", "H -1.618 1.010 2.864", "H 1.656 -0.713 1.607", "H 3.470 0.345 -0.957", "H 2.389 1.926 0.052", "H -1.594 -1.409 0.068", "H -2.605 0.229 -2.276", "H -0.360 0.207 2.408", "H -1.054 1.296 0.731", "H -0.087 -1.451 0.996", "H 0.637 -2.053 2.516", "H -2.314 -1.281 -2.423", "H -0.986 2.306 -0.479"], "intermediate 7": ["O -2.082 -1.949 -0.352", "In 0.310 0.955 -0.686", "Cl -0.063 3.402 -0.365", "Cl 1.933 1.119 -2.601", "P 2.415 0.687 0.903", "O -1.264 0.370 0.630", "O 0.450 -1.362 -1.021", "O -1.343 0.868 -2.341", "O -0.214 -0.368 2.909", "O 2.191 0.359 2.456", "H -2.739 -1.839 -1.056", "H 1.235 0.041 2.671", "H 3.328 -0.278 0.426", "H 3.239 1.830 0.908", "H -1.877 1.108 0.768", "H 0.751 -1.606 -1.911", "H -1.959 -1.040 0.047", "H -0.985 0.813 -3.244", "H -0.670 -0.103 2.045", "H -0.293 -1.333 2.962", "H -0.460 -1.751 -0.912", "H -1.901 0.078 -2.236"], "saddle 9": ["O 0.573 1.993 -2.412", "In 1.300 -0.673 0.710", "Cl 2.008 -2.714 -0.400", "Cl 2.973 -0.255 2.425", "P -1.430 -0.885 -1.436", "O -0.063 0.915 0.920", "O 2.260 0.563 -0.937", "O -0.107 -1.898 2.019", "O -1.776 0.035 2.762", "O -1.604 0.742 -1.148", "H 0.627 1.798 -3.360", "H -0.301 1.647 -2.126", "H -2.791 -1.298 -1.468", "H -1.294 -0.863 -2.849", "H 0.413 1.760 0.927", "H 2.837 0.062 -1.537", "H -0.579 -2.595 1.533", "H -0.812 -1.295 2.396", "H -1.187 0.564 2.159", "H -1.612 0.376 3.654", "H 1.630 1.084 -1.523", "H -1.066 0.936 -0.309"], "intermediate 8": ["O -0.088 -2.209 0.163", "In 1.104 -0.430 -0.648", "Cl 0.633 -1.338 -2.901", "Cl 3.276 -1.487 -0.125", "P 2.195 1.805 -1.723", "O -0.962 1.954 -0.109", "O -1.001 0.790 -0.962", "O -1.159 -0.963 2.281", "O 0.725 0.525 1.224", "O -2.972 -0.427 0.278", "H -0.779 -2.521 -0.446", "H -0.557 -1.943 0.998", "H 1.359 2.604 -2.525", "H 3.285 1.589 -2.588", "H -0.312 1.626 0.590", "H -1.774 0.265 -0.574", "H -0.407 -0.328 2.094", "H -1.107 -1.215 3.214", "H 2.730 2.761 -0.839", "H 1.534 0.884 1.618", "H -2.480 -0.671 1.097", "H -3.241 -1.272 -0.116"]}, "run_times": ["search by a learned potential (OrbMol-v2) plus a model of solvation, 5 runs (13 to 22 atoms): 121 to 2,407 s each on 16 vCPUs (AMD EPYC).", "convergence of saddles, with the descents to their ends, by B3LYP-D4 in C-PCM water, in PySCF, 29 runs (22 atoms): 227 to 1,126 s each on 8 vCPUs (AMD EPYC, Intel Xeon).", "relaxation of the lowest candidates by B3LYP-D4 in C-PCM water, in PySCF, 17 runs (22 atoms): 198 to 748 s each on 8 vCPUs (AMD EPYC, Intel Xeon).", "search by a learned potential (OrbMol-v2) plus a model of solvation (22 atoms): 281 s on 32 vCPUs (AMD EPYC).", "vibrations by B3LYP-D4 in C-PCM water, in PySCF, 31 runs (22 atoms): 548 to 1,378 s each on 16 vCPUs (AMD EPYC, Intel Xeon).", "def2-TZVPD single points in PySCF, in four functionals in SMD water, and in ωB97M-V also in C-PCM and a vacuum, 43 runs (3 to 22 atoms): 18 to 1,197 s each on 4 vCPUs (AMD EPYC, Intel Xeon).", "search by a learned potential (OrbMol-v2) plus a model of solvation, 4 runs (3 to 10 atoms): 10 to 198 s each on 4 vCPUs (AMD EPYC).", "relaxation of the lowest candidates by B3LYP-D4 in C-PCM water, in PySCF, 5 runs (3 to 13 atoms): 17 to 212 s each on 4 vCPUs (AMD EPYC).", "vibrations by B3LYP-D4 in C-PCM water, in PySCF, 5 runs (3 to 13 atoms): 7 to 240 s each on 4 vCPUs (AMD EPYC, Intel Xeon)."]}